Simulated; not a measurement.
{"formula": "Cs3Y2Br9", "space_group": "R-3c", "property": "infrared spectrum", "method": {"name": "r²SCAN+rVV10, from the harmonic vibrations at Γ and the Born charges, with the response to a field in r²SCAN", "program": "dft", "known_error": "In our tests of r²SCAN on 200 measured infrared and Raman lines of 41 crystals, half of the frequencies were within 1.6% and nine in ten within 7%, soft ones worst, but no intensity was compared with a measurement."}, "notes": ["By symmetry, the optical modes are 6A1g + 14Eg, seen in Raman spectra alone; 7A2u + 13Eu, seen in infrared spectra alone; and 6A1u + 8A2g, seen in neither.", "Only a few kinds of bond are examined in naming a mode's motion, so it may also stretch others.", "The lines are at their harmonic, transverse frequencies. Stability away from Γ wasn't calculated. Intensities are areas, averaged over directions and for a mole of the formula as it's written. A relative one has the largest as 100, and is null where symmetry forbids the line. Brackets give the direction of the field that is absorbed. Only the main shares of the kinetic energy are given.", "The remaining notes are on the crystal's structure and ground state.", "The gap of a halide in r²SCAN+rVV10 is typically 25 to 35% too narrow, by our tests."], "values": {"infrared_active_lines": 20, "strongest_line_cm-1": 221, "its_intensity_km_per_mol": 638, "total_intensity_km_per_mol": 1332, "highest_polar_longitudinal_frequency_cm-1": 245, "lines": [{"frequency_cm-1": 23, "symmetry": "A2g", "relative_intensity": null, "raman_active": false, "kinetic_energy": "Br 97%", "motion": "turns Y₂Br₉ groups"}, {"frequency_cm-1": 33, "symmetry": "A2g", "relative_intensity": null, "raman_active": false, "kinetic_energy": "Br 54%, Y 23%, Cs 23%", "motion": "shifts Y₂Br₉ groups"}, {"frequency_cm-1": 34, "symmetry": "Eg", "relative_intensity": null, "raman_active": true, "kinetic_energy": "Br 55%, Cs 36%"}, {"frequency_cm-1": 38, "symmetry": "A2u (∥ c)", "relative_intensity": 0, "raman_active": false, "kinetic_energy": "Br 52%, Cs 48%"}, {"frequency_cm-1": 39, "symmetry": "Eg", "relative_intensity": null, "raman_active": true, "kinetic_energy": "Cs 71%, Br 24%"}, {"frequency_cm-1": 39, "symmetry": "A1g", "relative_intensity": null, "raman_active": true, "kinetic_energy": "Cs 92%"}, {"frequency_cm-1": 40, "symmetry": "Eu (⊥ c)", "relative_intensity": 0, "raman_active": false, "kinetic_energy": "Cs 51%, Br 45%"}, {"frequency_cm-1": 42, "symmetry": "Eu (⊥ c)", "relative_intensity": 1, "raman_active": false, "kinetic_energy": "Cs 79%, Br 16%"}, {"frequency_cm-1": 44, "symmetry": "Eg", "relative_intensity": null, "raman_active": true, "kinetic_energy": "Cs 91%"}, {"frequency_cm-1": 45, "symmetry": "A2g", "relative_intensity": null, "raman_active": false, "kinetic_energy": "Cs 87%"}, {"frequency_cm-1": 47, "symmetry": "A2u (∥ c)", "relative_intensity": 3, "raman_active": false, "kinetic_energy": "Cs 54%, Br 33%"}, {"frequency_cm-1": 47, "symmetry": "A1u", "relative_intensity": null, "raman_active": false, "kinetic_energy": "Cs 94%"}, {"frequency_cm-1": 48, "symmetry": "Eg", "relative_intensity": null, "raman_active": true, "kinetic_energy": "Br 59%, Cs 41%"}, {"frequency_cm-1": 49, "symmetry": "Eu (⊥ c)", "relative_intensity": 0, "raman_active": false, "kinetic_energy": "Cs 50%, Br 49%"}, {"frequency_cm-1": 50, "symmetry": "Eg", "relative_intensity": null, "raman_active": true, "kinetic_energy": "Br 71%, Cs 20%"}, {"frequency_cm-1": 52, "symmetry": "A2g", "relative_intensity": null, "raman_active": false, "kinetic_energy": "Cs 74%, Br 24%"}, {"frequency_cm-1": 52, "symmetry": "A2u (∥ c)", "relative_intensity": 3, "raman_active": false, "kinetic_energy": "Cs 52%, Br 47%"}, {"frequency_cm-1": 52, "symmetry": "Eu (⊥ c)", "relative_intensity": 22, "raman_active": false, "kinetic_energy": "Cs 67%, Br 30%"}, {"frequency_cm-1": 55, "symmetry": "A1g", "relative_intensity": null, "raman_active": true, "kinetic_energy": "Br 93%", "motion": "bends Y₂Br₉ groups"}, {"frequency_cm-1": 55, "symmetry": "Eg", "relative_intensity": null, "raman_active": true, "kinetic_energy": "Br 72%, Cs 25%"}, {"frequency_cm-1": 57, "symmetry": "A2u (∥ c)", "relative_intensity": 0, "raman_active": false, "kinetic_energy": "Br 93%", "motion": "bends Y₂Br₉ groups"}, {"frequency_cm-1": 57, "symmetry": "A1u", "relative_intensity": null, "raman_active": false, "kinetic_energy": "Br 97%", "motion": "bends Y₂Br₉ groups"}, {"frequency_cm-1": 58, "symmetry": "Eu (⊥ c)", "relative_intensity": 0, "raman_active": false, "kinetic_energy": "Br 88%", "motion": "bends Y₂Br₉ groups"}, {"frequency_cm-1": 59, "symmetry": "Eg", "relative_intensity": null, "raman_active": true, "kinetic_energy": "Br 85%", "motion": "bends Y₂Br₉ groups"}, {"frequency_cm-1": 62, "symmetry": "A2g", "relative_intensity": null, "raman_active": false, "kinetic_energy": "Br 91%", "motion": "bends Y₂Br₉ groups"}, {"frequency_cm-1": 63, "symmetry": "A1u", "relative_intensity": null, "raman_active": false, "kinetic_energy": "Br 95%", "motion": "bends Y₂Br₉ groups"}, {"frequency_cm-1": 68, "symmetry": "A2u (∥ c)", "relative_intensity": 6, "raman_active": false, "kinetic_energy": "Br 82%", "motion": "bends Y₂Br₉ groups"}, {"frequency_cm-1": 71, "symmetry": "Eu (⊥ c)", "relative_intensity": 0, "raman_active": false, "kinetic_energy": "Br 96%", "motion": "bends Y₂Br₉ groups"}, {"frequency_cm-1": 72, "symmetry": "Eg", "relative_intensity": null, "raman_active": true, "kinetic_energy": "Br 92%", "motion": "bends Y₂Br₉ groups"}, {"frequency_cm-1": 76, "symmetry": "Eu (⊥ c)", "relative_intensity": 0, "raman_active": false, "kinetic_energy": "Br 75%, Y 18%", "motion": "bends Y₂Br₉ groups"}, {"frequency_cm-1": 76, "symmetry": "A1g", "relative_intensity": null, "raman_active": true, "kinetic_energy": "Br 96%", "motion": "bends Y₂Br₉ groups"}, {"frequency_cm-1": 77, "symmetry": "Eu (⊥ c)", "relative_intensity": 0, "raman_active": false, "kinetic_energy": "Br 80%, Y 19%", "motion": "bends Y₂Br₉ groups"}, {"frequency_cm-1": 79, "symmetry": "Eg", "relative_intensity": null, "raman_active": true, "kinetic_energy": "Br 66%, Y 31%", "motion": "bends Y₂Br₉ groups"}, {"frequency_cm-1": 83, "symmetry": "A2g", "relative_intensity": null, "raman_active": false, "kinetic_energy": "Br 91%", "motion": "bends Y₂Br₉ groups"}, {"frequency_cm-1": 95, "symmetry": "Eg", "relative_intensity": null, "raman_active": true, "kinetic_energy": "Br 89%", "motion": "bends Y₂Br₉ groups"}, {"frequency_cm-1": 95, "symmetry": "Eu (⊥ c)", "relative_intensity": 2, "raman_active": false, "kinetic_energy": "Br 89%", "motion": "bends Y₂Br₉ groups"}, {"frequency_cm-1": 102, "symmetry": "A1g", "relative_intensity": null, "raman_active": true, "kinetic_energy": "Br 69%, Y 30%", "motion": "bends Y₂Br₉ groups"}, {"frequency_cm-1": 105, "symmetry": "A1u", "relative_intensity": null, "raman_active": false, "kinetic_energy": "Br 64%, Y 36%", "motion": "bends Y₂Br₉ groups"}, {"frequency_cm-1": 115, "symmetry": "Eu (⊥ c)", "relative_intensity": 0, "raman_active": false, "kinetic_energy": "Br 98%", "motion": "stretches Y–Br antisymmetrically"}, {"frequency_cm-1": 116, "symmetry": "Eg", "relative_intensity": null, "raman_active": true, "kinetic_energy": "Br 97%", "motion": "stretches Y–Br antisymmetrically"}, {"frequency_cm-1": 134, "symmetry": "Eg", "relative_intensity": null, "raman_active": true, "kinetic_energy": "Br 98%", "motion": "stretches Y–Br"}, {"frequency_cm-1": 138, "symmetry": "Eu (⊥ c)", "relative_intensity": 2, "raman_active": false, "kinetic_energy": "Br 95%", "motion": "stretches Y–Br"}, {"frequency_cm-1": 152, "symmetry": "A2u (∥ c)", "relative_intensity": 17, "raman_active": false, "kinetic_energy": "Br 76%, Y 24%", "motion": "stretches Y–Br"}, {"frequency_cm-1": 156, "symmetry": "A2g", "relative_intensity": null, "raman_active": false, "kinetic_energy": "Br 81%, Y 19%", "motion": "stretches Y–Br"}, {"frequency_cm-1": 162, "symmetry": "A1u", "relative_intensity": null, "raman_active": false, "kinetic_energy": "Br 95%", "motion": "stretches Y–Br symmetrically"}, {"frequency_cm-1": 167, "symmetry": "A1g", "relative_intensity": null, "raman_active": true, "kinetic_energy": "Br 93%", "motion": "stretches Y–Br symmetrically"}, {"frequency_cm-1": 186, "symmetry": "A2u (∥ c)", "relative_intensity": 45, "raman_active": false, "kinetic_energy": "Br 61%, Y 39%", "motion": "stretches Y–Br"}, {"frequency_cm-1": 192, "symmetry": "A2g", "relative_intensity": null, "raman_active": false, "kinetic_energy": "Br 54%, Y 46%", "motion": "stretches Y–Br"}, {"frequency_cm-1": 208, "symmetry": "Eg", "relative_intensity": null, "raman_active": true, "kinetic_energy": "Y 55%, Br 45%", "motion": "stretches Y–Br antisymmetrically"}, {"frequency_cm-1": 216, "symmetry": "Eu (⊥ c)", "relative_intensity": 5, "raman_active": false, "kinetic_energy": "Y 53%, Br 46%", "motion": "stretches Y–Br antisymmetrically"}, {"frequency_cm-1": 217, "symmetry": "A1g", "relative_intensity": null, "raman_active": true, "kinetic_energy": "Y 59%, Br 41%", "motion": "stretches Y–Br symmetrically"}, {"frequency_cm-1": 221, "symmetry": "Eu (⊥ c)", "relative_intensity": 100, "raman_active": false, "kinetic_energy": "Y 63%, Br 37%", "motion": "stretches Y–Br"}, {"frequency_cm-1": 224, "symmetry": "A1u", "relative_intensity": null, "raman_active": false, "kinetic_energy": "Y 57%, Br 43%", "motion": "stretches Y–Br symmetrically"}, {"frequency_cm-1": 227, "symmetry": "Eg", "relative_intensity": null, "raman_active": true, "kinetic_energy": "Y 61%, Br 38%", "motion": "stretches Y–Br"}]}, "structure": {"cell": {"a": 13.521, "c": 19.125}, "sites": [["Cs", "18e", 0.3379, 0, 0.25], ["Y", "12c", 0, 0, 0.149], ["Br", "18e", 0.8408, 0, 0.25], ["Br", "36f", 0.0064, 0.1805, 0.4157]], "relaxed_in": "r²SCAN+rVV10", "starting_structure": "a measured one from the Crystallography Open Database"}, "ground_state": {"method": "r²SCAN+rVV10", "program": "dft", "energy_above_hull_meV_per_atom": 0, "magnetic_order": "none"}, "notes_on_the_results": {"notes": ["The Born charges, as means over directions and each element's atoms, are 1.38 for Cs, 3.21 for Y and −1.17 for Br. A line's dipole needn't follow from the mean Born charges, since their principal values run from −1.92 to −0.70 for Br."]}, "run_times": {"this_property": ["r²SCAN+rVV10 finite-difference Γ-point phonons with their ground state (28 atoms, 3×3×3 k-mesh): 3.1 min on 16 vCPUs (AMD EPYC).", "r²SCAN DFPT permittivity and Born charges with their ground state (28 atoms, 3×3×3 k-mesh, further k-points of its own for the field's response): 33 s on 16 vCPUs (AMD EPYC).", "Together these used 58 vCPU-minutes."]}}